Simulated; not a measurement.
{"formula": "Ba2Rh2Sb", "space_group": "C2/c", "property": "Bader charges", "method": {"name": "r²SCAN+rVV10, with Bader's analysis of the density", "program": "our DFT code", "known_error": "In our tests on over 100 crystals, our DFT code's and VASP's mean charges of an element differed by 0.01 e in the median, and by about 0.3 e at most, in perchlorates, where our DFT code's match a calculation with all the electrons."}, "notes": ["A Bader charge is not an oxidation state: in a salt it's usually smaller, and in an alloy it also counts how the atoms share the space.", "Our own script averages the atoms' charges, and gives any maximum of the density on a bond between two like atoms of a non-metal or metalloid to those atoms.", "Electrons between the atoms, as in an electride, count as an atom's unless the density has a maximum there.", "The values leave out spin–orbit coupling."], "values": {"mean_charges_e": {"Ba": 1.13, "Rh": -0.94, "Sb": -0.39}, "mean_basin_volumes_Å3": {"Ba": 26.1, "Rh": 24.5, "Sb": 28.5}}, "structure": {"cell": {"a": 10.266, "b": 6.255, "c": 8.259, "beta": 101.93}, "sites": [["Ba", "8f", 0.1456, 0.1331, 0.1429], ["Rh", "8f", 0.1318, 0.3665, 0.4992], ["Sb", "4e", 0, 0.6064, 0.25]], "relaxed_in": "r²SCAN+rVV10", "starting_structure": "a calculated one from the Alexandria database"}, "ground_state": {"method": "r²SCAN+rVV10", "program": "our DFT code", "energy_above_hull_meV_per_atom": 78, "magnetic_order": "none"}, "run_times": {"this_property": ["Our DFT code, r²SCAN+rVV10 single point with Bader charges (10 atoms, 320 k-points): 18 s on 16 vCPUs (AMD EPYC)."]}}